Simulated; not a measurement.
{"formula": "C13H11NO3S", "space_group": "P-1", "property": "electric field gradients and quadrupole couplings", "method": {"name": "r²SCAN+rVV10", "program": "dft", "known_error": "In our tests on 74 crystals, 83 quadrupole couplings of various elements lay typically 10% from the measured ones, and within 25% four times in five, though small ones can be far off."}, "notes": ["The gradients are for atoms at rest. Vzz is the tensor's principal value of largest size. A coupling is the size of eQVzz/h, for the isotope's tabulated quadrupole moment Q (Stone, IAEA, INDC(NDS)-0833, 2021). A site's number counts its element's sites in the structure's order.", "Our tests had no ²H, and no ¹⁴N in a molecule. Where water or a CH₃, NH₃ or NH₄ group turns, a measured coupling is an average, and can be far smaller.", "The remaining notes are on the crystal's structure and ground state.", "In a crystal of molecules, the gap in r²SCAN+rVV10 was typically 35 to 45% narrower than by G₀W₀ in our tests."], "structure": {"cell": {"a": 5.617, "b": 10.08, "c": 10.085, "alpha": 90.1, "beta": 97.04, "gamma": 100.35}, "sites": [["C", "2i", 0.0045, 0.068, 0.2665], ["C", "2i", 0.071, 0.8441, 0.3245], ["C", "2i", 0.1393, 0.9652, 0.2618], ["C", "2i", 0.1377, 0.1725, 0.6115], ["C", "2i", 0.1743, 0.3072, 0.9905], ["C", "2i", 0.2031, 0.9505, 0.6682], ["C", "2i", 0.2373, 0.4122, 0.0844], ["C", "2i", 0.2767, 0.0721, 0.6078], ["C", "2i", 0.3319, 0.2167, 0.9804], ["C", "2i", 0.3862, 0.6637, 0.8407], ["C", "2i", 0.4496, 0.7687, 0.935], ["C", "2i", 0.4572, 0.428, 0.169], ["C", "2i", 0.4881, 0.4528, 0.7382], ["H", "2i", 0.0037, 0.2965, 0.9245], ["H", "2i", 0.0642, 0.1634, 0.2204], ["H", "2i", 0.1191, 0.4846, 0.094], ["H", "2i", 0.1782, 0.7648, 0.324], ["H", "2i", 0.197, 0.5215, 0.621], ["H", "2i", 0.2139, 0.6535, 0.7766], ["H", "2i", 0.3004, 0.9801, 0.2105], ["H", "2i", 0.3058, 0.8698, 0.6624], ["H", "2i", 0.2853, 0.1356, 0.9058], ["H", "2i", 0.3264, 0.8389, 0.9433], ["H", "2i", 0.4379, 0.0896, 0.5569], ["O", "2i", 0.0103, 0.3542, 0.4448], ["O", "2i", 0.3888, 0.6358, 0.2533], ["O", "2i", 0.4329, 0.3104, 0.4624], ["N", "2i", 0.2856, 0.4429, 0.6433], ["S", "2i", 0.2219, 0.3217, 0.5253]], "relaxed_in": "r²SCAN+rVV10", "starting_structure": "a measured one from the Crystallography Open Database"}, "values": {"sites": {"C1": {"Vzz_1e21_V_per_m2": 3.42, "asymmetry": 0.04}, "C2": {"Vzz_1e21_V_per_m2": 3.4, "asymmetry": 0.31}, "C3": {"Vzz_1e21_V_per_m2": 2.96, "asymmetry": 0.09}, "C4": {"Vzz_1e21_V_per_m2": -2.34, "asymmetry": 0.14}, "C5": {"Vzz_1e21_V_per_m2": 3.02, "asymmetry": 0.05}, "C6": {"Vzz_1e21_V_per_m2": 3.06, "asymmetry": 0.04}, "C7": {"Vzz_1e21_V_per_m2": 3.36, "asymmetry": 0.1}, "C8": {"Vzz_1e21_V_per_m2": 3.26, "asymmetry": 0.2}, "C9": {"Vzz_1e21_V_per_m2": 3.43, "asymmetry": 0.07}, "C10": {"Vzz_1e21_V_per_m2": 3.14, "asymmetry": 0.11}, "C11": {"Vzz_1e21_V_per_m2": 2.88, "asymmetry": 0.14}, "C12": {"Vzz_1e21_V_per_m2": 2.08, "asymmetry": 0.77}, "C13": {"Vzz_1e21_V_per_m2": 3.46, "asymmetry": 0.78}, "H1": {"Vzz_1e21_V_per_m2": 2.81, "asymmetry": 0.06, "isotope": "2H", "quadrupole_coupling_size_MHz": 0.194, "highest_NQR_line_MHz": 0.149}, "H2": {"Vzz_1e21_V_per_m2": 2.83, "asymmetry": 0.05, "isotope": "2H", "quadrupole_coupling_size_MHz": 0.196, "highest_NQR_line_MHz": 0.15}, "H3": {"Vzz_1e21_V_per_m2": 2.88, "asymmetry": 0.04, "isotope": "2H", "quadrupole_coupling_size_MHz": 0.199, "highest_NQR_line_MHz": 0.151}, "H4": {"Vzz_1e21_V_per_m2": 2.67, "asymmetry": 0.06, "isotope": "2H", "quadrupole_coupling_size_MHz": 0.184, "highest_NQR_line_MHz": 0.141}, "H5": {"Vzz_1e21_V_per_m2": 3.17, "asymmetry": 0.21, "isotope": "2H", "quadrupole_coupling_size_MHz": 0.219, "highest_NQR_line_MHz": 0.176}, "H6": {"Vzz_1e21_V_per_m2": 2.81, "asymmetry": 0.08, "isotope": "2H", "quadrupole_coupling_size_MHz": 0.194, "highest_NQR_line_MHz": 0.15}, "H7": {"Vzz_1e21_V_per_m2": 2.88, "asymmetry": 0.05, "isotope": "2H", "quadrupole_coupling_size_MHz": 0.199, "highest_NQR_line_MHz": 0.152}, "H8": {"Vzz_1e21_V_per_m2": 2.82, "asymmetry": 0.07, "isotope": "2H", "quadrupole_coupling_size_MHz": 0.195, "highest_NQR_line_MHz": 0.149}, "H9": {"Vzz_1e21_V_per_m2": 2.86, "asymmetry": 0.06, "isotope": "2H", "quadrupole_coupling_size_MHz": 0.198, "highest_NQR_line_MHz": 0.151}, "H10": {"Vzz_1e21_V_per_m2": 2.88, "asymmetry": 0.06, "isotope": "2H", "quadrupole_coupling_size_MHz": 0.199, "highest_NQR_line_MHz": 0.152}, "H11": {"Vzz_1e21_V_per_m2": 2.87, "asymmetry": 0.05, "isotope": "2H", "quadrupole_coupling_size_MHz": 0.198, "highest_NQR_line_MHz": 0.151}, "O1": {"Vzz_1e21_V_per_m2": 12.5, "asymmetry": 0.05, "isotope": "17O", "quadrupole_coupling_size_MHz": 7.77, "highest_NQR_line_MHz": 2.33}, "O2": {"Vzz_1e21_V_per_m2": -15.7, "asymmetry": 0.07, "isotope": "17O", "quadrupole_coupling_size_MHz": 9.7, "highest_NQR_line_MHz": 2.91}, "O3": {"Vzz_1e21_V_per_m2": 11.4, "asymmetry": 0.15, "isotope": "17O", "quadrupole_coupling_size_MHz": 7.03, "highest_NQR_line_MHz": 2.1}, "N": {"Vzz_1e21_V_per_m2": -8.57, "asymmetry": 0.43, "Vzz_axis": "at 84° to the line to its nearest atom, an H", "isotope": "14N", "quadrupole_coupling_size_MHz": 4.24, "highest_NQR_line_MHz": 3.63}, "S": {"Vzz_1e21_V_per_m2": 5.93, "asymmetry": 0.25, "isotope": "33S", "quadrupole_coupling_size_MHz": 9.94, "highest_NQR_line_MHz": 5.02}}}, "ground_state": {"method": "r²SCAN+rVV10", "program": "dft", "energy_above_hull_meV_per_atom": 227, "magnetic_order": "none"}, "notes_on_the_results": {"notes": ["By Löwdin's projections, N's p orbital along the axis of Vzz holds 1.68 electrons, and the two across it 1.27 each on average. These counts move charge from anions to cations, so they compare only between sites with like neighbours, and to about 0.03 electron. In our tests such counts followed large changes of a gradient, but not always those of about 10%.", "The remaining notes are on the crystal's structure and ground state.", "Its volume ends 7% smaller than in the measured structure from which it began. The calculation leaves out thermal and zero-point expansion."]}, "run_times": {"this_property": ["r²SCAN+rVV10 single point with electric field gradients (58 atoms, 72 k-points): 23 s on 16 vCPUs (AMD EPYC).", "r²SCAN+rVV10 single point (58 atoms, 72 k-points): 35 s on 16 vCPUs (AMD EPYC).", "Together these used 15 vCPU-minutes."]}}